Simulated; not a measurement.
{"formula": "CsSc(SeO3)2", "space_group": "Pnma", "property": "the gap and the moments in a hybrid functional", "method": {"name": "a hybrid functional, starting from the crystal as relaxed in r²SCAN", "program": "dft", "settings": {"hybrid": "PBE0"}, "run_in": "PBE0", "as_run": ["The DFT code calculated the crystal as relaxed in r²SCAN, with no atom moved, in PBE0, which has 25% exact exchange at every range, with the rest of exchange and correlation from PBE."], "in_general": "Bands and any moments are made self-consistent in the hybrid from the ground state's magnetic order, with atoms held and without spin–orbit coupling. The less a crystal screens, the more exact exchange it needs. In our tests against 125 nonmagnetic solids' measured gaps, HSE06 was mostly nearer where PBE0 gave under 5 eV, which averaged 0.5 too wide. PBE0 was nearer above. Beyond 6.5 eV both fell short. The DFT code gives the levels and the moments, and our own scripts find the band edges among them."}, "notes": ["The DFT code calculated the crystal as relaxed in r²SCAN, with no atom moved, in PBE0, which has 25% exact exchange at every range, with the rest of exchange and correlation from PBE."], "values": {"band_gap_by_PBE0_in_eV": 6.62}, "structure": {"cell": {"a": 17.629, "b": 5.629, "c": 7.015}, "sites": [["Cs", "4c", 0.1064, 0.25, 0.1299], ["Sc", "4c", 0.3705, 0.25, 0.1465], ["Se", "4c", 0.0314, 0.25, 0.6091], ["Se", "4c", 0.2505, 0.25, 0.5844], ["O", "4c", 0.315, 0.25, 0.405], ["O", "4c", 0.4348, 0.25, 0.8848], ["O", "8d", 0.0524, 0.0139, 0.7518], ["O", "8d", 0.1953, 0.0164, 0.5209]], "relaxed_in": "r²SCAN", "starting_structure": "a measured one from the Crystallography Open Database"}, "notes_on_the_results": {"notes": ["Band gap (PBE0): 6.62 eV, indirect, from a point near k = (0, 0.25, 0.27) to the zone-boundary point k = (0, 0.5, 0.5). The least direct gap is 6.65 eV, at the zone-boundary point k = (0, 0.5, 0.5). r²SCAN's own gap is 4.76 eV, and its least direct gap is 4.79 eV. Here k is in the reciprocal axes of the conventional cell."]}, "run_times": {"this_calculation": ["PBE0 single point with band energies (40 atoms, 12 k-points, bands at 9 k-points): 69 s on 32 vCPUs (Intel Xeon)."]}}